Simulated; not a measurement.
{"formula": "Cs2LiNpCl6", "space_group": "Fm-3m", "property": "magnetic ground state among collinear orders", "method": {"name": "r²SCAN+rVV10", "program": "dft", "known_error": "On compounds of Ce, Yb and the actinides in our tests, it told rightly whether a magnet has a net moment or is an antiferromagnet in 29 of 41, and gave moments to 30 of 43 that have no magnetic order."}, "notes": ["The moments are spins alone, and a site's is that within a sphere whose radius is about 0.4 of its atom's shortest bond.", "A partly filled 5f shell has several states in r²SCAN, and a calculation can end in one that is up to 0.1 eV per atom above the lowest, with another gap and another ranking of the magnetic orders.", "The moments on neptunium are the spins alone, without the orbital moment, which opposes the spin and is usually as large or larger. The real moments on neptunium, and their order, may be quite different, or they may vanish.", "r²SCAN puts the filled 5f levels of neptunium too high and the empty ones too low, so the real gap may be much wider than r²SCAN's, as it was by 1.5 to 2 eV in our tests of three dioxides."], "caution": "Some of these results are doubtful; see the notes after them.", "structure": {"cell": {"a": 10.544}, "sites": [["Cs", "8c", 0.25, 0.25, 0.25], ["Li", "4a", 0, 0, 0], ["Np", "4b", 0.5, 0.5, 0.5], ["Cl", "24e", 0.2421, 0, 0]], "relaxed_in": "r²SCAN+rVV10", "starting_structure": "a calculated one from the Alexandria database"}, "values": {"magnetic_order": "ferromagnetic", "kind_of_order_is_decided_in_this_method": false, "net_moment_μB_per_formula_unit": 4.0, "magnetisation_T": 0.16, "site_moments_μB": {"Np": 3.67}, "list_of_orders": [{"order": "parallel spins", "energy_meV_per_magnetic_atom": 0}, {"order": "spins opposed in all of the Np–Np pairs at 7.43 Å, half at 7.46 Å and none at 7.48 Å", "energy_meV_per_magnetic_atom": 0.1}, {"order": "spins opposed in half of the Np–Np pairs at 7.43 Å, 1/4 at 7.46 Å and none at 7.48 Å", "energy_meV_per_magnetic_atom": 0.1}, {"order": "spins opposed in half of the Np–Np pairs at 7.43 Å, 3/4 at 7.46 Å and none at 7.48 Å", "energy_meV_per_magnetic_atom": 0.2}]}, "ground_state": {"method": "r²SCAN+rVV10", "program": "dft", "energy_above_hull_meV_per_atom": null}, "notes_on_the_results": {"notes": ["By their coarse meshes of k-points, the list's energies can be several meV off.", "The magnetic order is undecided, since the lowest states are too close to rank with confidence. One of them has opposed spins and no net moment, and the values are for another. The spins lie 7.4 Å or more apart and hardly couple, so they would be paramagnetic at all but the lowest temperatures.", "This is the lowest state found from nine collinear starts. The list's distances and energies, per Np, are from rougher runs with fewer k-points, on the structure relaxed from parallel spins. The list leaves out further states, from +0.2 up.", "An order of the f orbitals strains the crystal by up to 0.3% and shifts atoms by up to 0.02 Å, which is averaged out in the structure that is given.", "The f electrons can settle in several states here, and a plain start needn't reach the lowest. So after a first relaxation and search of the magnetic orders, the DFT code searched for it, on coarse settings and with no symmetry imposed. The r²SCAN+rVV10 structure and order were then found again, starting from that search's orbitals, which may have less symmetry than the structure that is given. A lower state may still exist, as in a larger cell. The starts and orders that this record tells of are the second search's. Each search of the orbitals was also tried with a negligible U, of 10⁻⁶ eV, which can change where it ends. The crystal isn't compared with competing phases, since their orbitals weren't searched in that way. The ground state wasn't run with spin–orbit coupling, since such a run can't be started from chosen orbitals here."]}}